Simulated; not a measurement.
{"formula": "Hf2Hg", "space_group": "I4/mmm", "property": "surface energy and work function", "of": {"face": "(1 0 1)", "termination": "Hf, with Hg at 1.07 Å beneath it as cut"}, "method": {"name": "r²SCAN on a slab", "program": "dft", "known_error": "In our r²SCAN tests, work functions were 0.2 eV too low on average and up to 0.7 (37 faces of 16 crystals), and five elements' mean surface energies within 21% of measurement; compounds' are untested."}, "notes": ["The surface stress is rough: in our test on one face of a metal, it went from 0.8 to 1.9 N/m with the mesh and the thickness.", "The cut breaks 19.9 Hf–Hf (3.07 to 3.34 Å), 19.9 Hf–Hg (3.04 Å) and 5.0 Hg–Hg (3.34 Å) bonds per nm², for the two new faces together.", "The slab is bare and stoichiometric. A learned potential (PET-OMat) chose its cut and starting positions, from which r²SCAN relaxed it. A reconstruction may have been missed, and no other thickness was tried.", "The values leave out spin–orbit coupling."], "structure": {"cell": {"a": 3.343, "c": 11.549}, "sites": [["Hf", "4e", 0, 0, 0.3347], ["Hg", "2a", 0, 0, 0]], "relaxed_in": "r²SCAN", "starting_structure": "a calculated one from the Materials Project", "slab": {"atoms": 15, "thickness_A": 16.1, "surface_cell": {"a": 3.34, "b": 6.24, "gamma": 105.5}}}, "values": {"surface_energy_J_per_m2": 1.86, "work_function_eV": 3.47, "tensile_surface_stress_averaged_over_directions_N_per_m": 3.5, "outer_atoms_move_out_from_slab_middle_A": {"Hf": -0.28}}, "ground_state": {"method": "r²SCAN", "program": "dft", "energy_above_hull_meV_per_atom": 0, "magnetic_order": "none"}, "notes_on_the_results": {"notes": ["Another cut of this face gives 1.9 J/m²."]}, "run_times": {"this_property": ["The learned potential PET-OMat, first guess at the structure, which DFT may not use (3 atoms): 10 s on 4 vCPUs (AMD EPYC).", "The learned potential PET-OMat, screening and relaxations of candidate slabs, 3 runs (at most 112 atoms): from 26 s (1 face) to 1.7 min (13 faces) on 16 vCPUs (AMD EPYC), summing to 2.7 min.", "r²SCAN relaxation in a fixed cell, 2 runs (cell with vacuum, 4 steps): 32 s (9 atoms, 121 k-points) and 64 s (18 atoms, 64 k-points) on 4 vCPUs (AMD EPYC 9R45).", "r²SCAN relaxation in a fixed cell, 3 runs (cell with vacuum): from 46 s (18 atoms, 55 k-points, 5 steps) to 78 s (30 atoms, 33 k-points, 7 steps) on 16 vCPUs (AMD EPYC), summing to 3.0 min.", "r²SCAN single point, 8 runs: from 51 s (9 atoms, 289 k-points, cell with vacuum) to 13 min (18 atoms, 119 k-points, cell with vacuum) on 4 vCPUs, summing to 23 min.", "r²SCAN single point, 2 runs (cell with vacuum): 42 s (15 atoms, 153 k-points) and 89 s (30 atoms, 85 k-points) on 16 vCPUs (AMD EPYC).", "Together these used 3.8 vCPU-hours.", "These runs were for 5 cuts of its faces together."]}}